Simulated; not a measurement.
{"formula": "SrNp4O12", "space_group": "C2/m", "property": "band gap", "method": {"name": "HSE06, without phonons or spin–orbit coupling", "program": "dft", "known_error": "We have no test on such magnets, and in our tests on four magnetic dioxides of actinides HSE06 missed the measured gap by 0.3 eV on average."}, "notes": ["The least direct gap is taken within one spin.", "HSE06 with spin–orbit coupling isn't set up here for magnets.", "Spin–orbit coupling, which is left out, splits a partly filled f shell, and may change this gap markedly.", "Coordinates of k are in the reciprocal axes of the conventional cell.", "The remaining notes are on the crystal's structure and ground state.", "A partly filled 5f shell has several states in r²SCAN, and a calculation can end in one that is up to 0.1 eV per atom above the lowest, with another gap and another ranking of the magnetic orders. An order of the 5f electrons can distort a crystal far more here than it really does: in our tests it strained a cubic one by 3.5%.", "The ground state's moments on neptunium are the spins alone, without the orbital moments that spin–orbit coupling brings. The real moments on neptunium, and their order, may be quite different, or they may vanish.", "r²SCAN can give a metal moments that are too large, or that the real one lacks, and can choose the wrong order."], "caution": "Some of these results are doubtful; see the notes after them.", "structure": {"cell": {"a": 8.314, "b": 11.807, "c": 7.118, "beta": 122.9}, "sites": [["Sr", "2a", 0, 0, 0], ["Np", "2c", 0, 0, 0.5], ["Np", "2d", 0, 0.5, 0.5], ["Np", "4e", 0.25, 0.25, 0], ["O", "4g", 0, 0.2701, 0], ["O", "4i", 0.296, 0, 0.5447], ["O", "8j", 0.0738, 0.1139, 0.7348], ["O", "8j", 0.1849, 0.375, 0.7897]], "relaxed_in": "r²SCAN", "starting_structure": "a calculated one from the Alexandria database"}, "values": {"band_gap_eV": 2.01, "gap_type": "indirect, but nearly direct", "valence_top_at": "zone-boundary point k = (0.5, 0.5, 0)", "conduction_bottom_at": "zone-boundary point k = (0.5, 0.5, −0.5)", "least_direct_gap_eV": 2.03, "least_direct_gap_at": "zone-boundary point k = (0.5, 0.5, −0.5)", "band_gap_with_spin_orbit_eV": null}, "ground_state": {"method": "r²SCAN", "program": "dft", "energy_above_hull_meV_per_atom": 64, "band_gap_eV": 0.0, "band_gap_with_spin_orbit_eV": 0.0, "magnetic_order": "ferrimagnetic", "kind_of_order_is_decided_in_this_method": false}, "notes_on_the_results": {"notes": ["Both edges belong to the majority spin.", "HSE06's state is the lower of two that were found with the d or f orbitals filled differently, by 12 meV per atom.", "The structure was relaxed as a metal's, since r²SCAN leaves it no gap.", "The remaining notes are on the crystal's structure and ground state.", "The crystal's relaxation began in space group I4/mmm with 17 atoms in the primitive cell, and didn't keep that symmetry.", "The magnetic order is undecided, since the lowest states are too close to rank with confidence.", "r²SCAN puts the filled 5f levels of neptunium too high and the empty ones too low, which can close a gap, and then makes its magnetic order unreliable. Such salts are usually insulators, so the real crystal may well have a gap.", "Spin–orbit coupling takes the ground state's density of states at the Fermi level from 0.09 to 0.11 per eV per atom."]}, "run_times": {"this_property": ["HSE06 single point with band energies (17 atoms, 60 k-points, bands at 7 k-points, spin-polarised): 17 min on 16 vCPUs (AMD EPYC).", "HSE06 single point with band energies (17 atoms, 60 k-points, bands at 7 k-points, spin-polarised): 16 min on 32 vCPUs (Intel Xeon).", "PBEsol+U single point, 3 runs (17 atoms, 2×2×2 k-mesh, spin-polarised): 38 s to 2.7 min each on 4 vCPUs (Intel Xeon), summing to 4.8 min.", "PBEsol+U search for the lowest filling of the orbitals (17 atoms, 2×2×2 k-mesh, spin-polarised, light settings): 3.9 min on 4 vCPUs (Intel Xeon).", "Together these used 13 vCPU-hours."]}}